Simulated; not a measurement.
{"formula": "MnCu4Au3", "space_group": "Pmma", "property": "relaxed structure and formation energy", "method": {"name": "r²SCAN", "program": "our DFT code", "known_error": "On magnetic metals in our tests, it missed measured formation enthalpies by 0.08 eV per atom and volumes by 2% on average. Its competing phases and elements may have used any of our builds. Put on one zero, their energies agreed within 0.13 meV per atom in nine of ten, but about one magnetic run in fifty ended in another state."}, "notes": ["A learned potential took the relaxation's first steps, and DFT finished it. No distortion of lower symmetry was looked for, except any that an order of spins or orbitals brings, so the crystal may be unstable against one.", "The values with spin–orbit coupling rest on a further run, with no atom moved and the spins started along c. All the others leave it out. In our tests on six compounds, our DFT code and VASP differed by 0.01 eV per atom on average in the coupling's effect on the formation energy.", "The hull is built from a list of measured and predicted phases of these elements, in the same method. Most of those were relaxed by a learned potential and then loosely by DFT, which in a few left the potential's cell as it was.", "In our tests the cohesive energies of 22 transition metals missed by 0.4 eV per atom on average, and a compound carries its elements' errors in proportion.", "The states at the Fermi level are averaged over about 0.1 eV.", "A label such as Cu1 counts that element's sites, in the structure's order.", "The formation energy is relative to antiferromagnetic δ-Mn (lower in r²SCAN than its usual form), fcc Cu and fcc Au.", "Our list of phases has no other structure of this formula, so none was compared.", "r²SCAN can give a metal moments that are too large, or that the real one lacks, and can choose the wrong order."], "structure": {"cell": {"a": 8.865, "b": 5.6, "c": 4.596}, "sites": [["Mn", "2a", 0, 0, 0], ["Cu", "4h", 0, 0.2445, 0.5], ["Cu", "4k", 0.25, 0.2453, 0.1381], ["Au", "2b", 0, 0.5, 0], ["Au", "2e", 0.25, 0, 0.6366], ["Au", "2f", 0.25, 0.5, 0.6186]], "relaxed_in": "r²SCAN", "before_relaxation": {"source": "a calculated one from the Alexandria database", "space_group": "Pmma", "cell": {"a": 8.919, "b": 5.701, "c": 4.629}, "sites": [["Mn", "2a", 0, 0, 0], ["Cu", "4h", 0, 0.2427, 0.5], ["Cu", "4k", 0.25, 0.2431, 0.14], ["Au", "2b", 0, 0.5, 0], ["Au", "2e", 0.25, 0, 0.6433], ["Au", "2f", 0.25, 0.5, 0.6175]]}}, "values": {"formation_energy_eV_per_atom": -0.071, "energy_above_hull_meV_per_atom": 62, "cohesive_energy_eV_per_atom": 3.7, "band_gap_eV": 0.0, "states_at_fermi_level_per_eV_per_atom": 0.29, "unenhanced_sommerfeld_coefficient_mJ_per_K2_per_mol_of_atoms": 0.68, "density_g_per_cm3": 13.1, "volume_Å3_per_atom": 14.26, "magnetic_order": "antiferromagnetic", "kind_of_order_is_decided_in_this_method": true, "net_moment_μB_per_formula_unit": 0.0, "formation_energy_with_spin_orbit_eV_per_atom": -0.085, "band_gap_with_spin_orbit_eV": 0.0, "states_at_fermi_level_with_spin_orbit_per_eV_per_atom": 0.29, "dimensions_of_bonding": 3, "is_polar": false, "nearest_neighbours_Å": {"Cu–Au": 2.63, "Mn–Cu": 2.67}, "neighbours": {"Mn": "8 Cu (4 at 2.67 and 4 at 2.68 Å) and 4 Au (2 at 2.77 and 2 at 2.80 Å) [cuboctahedron]", "Cu1": "2 Mn at 2.67 Å, 6 Au (2 at 2.68, 2 at 2.69 and 2 at 2.71 Å) and 4 Cu (1 at 2.74, 2 at 2.77 and 1 at 2.86 Å) [cuboctahedron]", "Cu2": "6 Au at 2.63 to 2.78 Å, 2 Mn at 2.68 Å and 4 Cu (1 at 2.75, 2 at 2.77 and 1 at 2.85 Å) [anticuboctahedron]", "Au1": "8 Cu at 2.71 Å, 2 Mn at 2.80 Å and 2 Au at 2.83 Å [cuboctahedron]", "Au2": "8 Cu (2 at 2.67 and 6 at 2.68 Å), 2 Mn at 2.77 Å and 2 Au at 2.80 Å [anticuboctahedron]", "Au3": "8 Cu (2 at 2.63, 4 at 2.69 and 2 at 2.78 Å) and 4 Au (2 at 2.80 and 2 at 2.83 Å) [anticuboctahedron]"}, "lowest_mixture_of_other_formulas": [{"formula": "Cu3Au", "space_group": "Pm-3m", "share_of_atoms": 0.5, "formation_energy_eV_per_atom": -0.041, "structure_is_from": "the Materials Project"}, {"formula": "MnAu2", "space_group": "I4/mmm", "share_of_atoms": 0.375, "formation_energy_eV_per_atom": -0.299, "structure_is_from": "the Materials Project"}, {"formula": "Cu", "share_of_atoms": 0.125}], "energy_above_that_mixture_meV_per_atom": 62}, "notes_on_the_results": {"notes": ["Its electrons could fill whole bands, but these overlap the next by at least 1.69 eV."]}, "run_times": {"relaxation_and_ground_state": ["The learned potential PET-OMat, first guess at the structure, which DFT may not use (16 atoms): 7 s on 4 vCPUs (Intel Xeon).", "Our DFT code, r²SCAN single point (16 atoms, 48 k-points, spin-polarised): 33 s on 4 vCPUs (Intel Xeon).", "Our DFT code, r²SCAN single point, 18 runs (spin-polarised): from 20 s (16 atoms, 180 k-points, light settings) to 2.3 min (32 atoms, 192 k-points) on 16 vCPUs, summing to 16 min.", "Our DFT code, r²SCAN relaxation, 3 runs (spin-polarised): from 41 s (16 atoms, 180 k-points, 5 steps) to 2.5 min (32 atoms, 192 k-points, 4 steps) on 16 vCPUs (Intel Xeon), summing to 4.7 min.", "Our DFT code, r²SCAN single point with band energies (32 atoms, 192 k-points, bands at 116 k-points, spin-polarised): 3.6 min on 16 vCPUs (Intel Xeon).", "Our DFT code, r²SCAN single point with density of states (32 atoms, 48 k-points, 384-point k-mesh for the density of states, spin-polarised): 87 s on 16 vCPUs (Intel Xeon).", "Our DFT code, r²SCAN+SOC single point with density of states (32 atoms, 48 k-points, 384-point k-mesh for the density of states): 5.7 min on 16 vCPUs (Intel Xeon).", "Together these used 8.4 vCPU-hours."]}}